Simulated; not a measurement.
{"formula": "Cs2GeP4O13", "space_group": "P-1", "property": "orbital make-up of the electronic states", "method": {"name": "r²SCAN, with Löwdin's projections of the states", "program": "our DFT code", "known_error": "In our tests on 61 crystals, our DFT code and VASP agreed within 0.05 eV on a centre and 1 point on a share nine times in ten, but another choice of orbitals often changes a share by 10 to 60% of itself, and typically moves a centre by 0.1 eV, or by 0.3 for an early metal's d and 0.7 for a metal's p."}, "notes": ["Our DFT code projects the states on free atoms' orbitals, made orthogonal by Löwdin's method, and our own script averages over energy, so counts and shares are approximate.", "A shell's centre is the mean energy of the middle 80% of its filled states, over all its element's atoms, and its marks are the means around their 10% and 90% points. Its count includes its share of the bonds, so a formally empty shell has one too.", "What a shell has below the lowest energy that is counted, as in the 2s bands of N, O and F, is left out, so its count can be short.", "Energies are from the valence-band top, and states are counted down to −12 eV, or −17 for Cs 5p and Ge 4s. A shell may have gaps between its marks, so its centre is a mean and needn't be a level. Weight in a distant band can pull a mark far out, and the centre too.", "The shares of the highest filled and the lowest empty state are means over any states that are degenerate with them. Those within 0.3 eV can differ, since a flatter band nearby can outweigh that state.", "The empty d shell of Cs isn't projected on, so the other atoms' shares take in part of that weight.", "These states are calculated without spin–orbit coupling, which would split Cs 5p.", "The remaining notes are on the crystal's structure and ground state.", "The gap in r²SCAN is typically 20 to 30% too narrow, by our tests."], "caution": "Some of these results are doubtful; see the notes after them.", "values": {"filled_shells": {"Cs 5p": {"electrons_per_atom": 6.0, "centre_eV": -5.29, "lower_mark_eV": -5.7, "upper_mark_eV": -4.1}, "Ge 4s": {"electrons_per_atom": 0.6, "centre_eV": -9.6, "lower_mark_eV": -10.7, "upper_mark_eV": -4.7}, "Ge 4p": {"electrons_per_atom": 1.0, "centre_eV": -6.52, "lower_mark_eV": -8.3, "upper_mark_eV": -3.0}, "P 3p": {"electrons_per_atom": 1.1, "centre_eV": -5.54, "lower_mark_eV": -9.7, "upper_mark_eV": -1.6}, "O 2p": {"electrons_per_atom": 5.0, "centre_eV": -2.85, "lower_mark_eV": -7.5, "upper_mark_eV": -0.4}}, "shares_within_0.3_eV_of_the_valence_band_top_percent": {"O 2p": 96, "P 3p": 1, "the rest": 3}, "shares_within_0.3_eV_of_the_conduction_band_bottom_percent": {"Ge 4s": 34, "O 2p": 18, "P 3p": 4, "the rest": 43}, "shares_of_the_highest_filled_state_percent": {"O 2p": 96, "P 3p": 1, "the rest": 3}, "shares_of_the_lowest_empty_state_percent": {"Ge 4s": 29, "O 2p": 14, "P 3p": 3, "the rest": 54}}, "structure": {"cell": {"a": 4.984, "b": 7.875, "c": 16.021, "alpha": 84.84, "beta": 84.57, "gamma": 80.96}, "sites": [["Cs", "2i", 0.1699, 0.2461, 0.4877], ["Cs", "2i", 0.2268, 0.2026, 0.9699], ["Ge", "2i", 0.0528, 0.431, 0.2415], ["P", "2i", 0.1644, 0.9136, 0.6955], ["P", "2i", 0.1854, 0.811, 0.2142], ["P", "2i", 0.3866, 0.7246, 0.847], ["P", "2i", 0.4884, 0.5823, 0.3349], ["O", "2i", 0.0118, 0.1037, 0.7111], ["O", "2i", 0.0524, 0.2051, 0.29], ["O", "2i", 0.0568, 0.6574, 0.1936], ["O", "2i", 0.2034, 0.4841, 0.6714], ["O", "2i", 0.2248, 0.5831, 0.8271], ["O", "2i", 0.2383, 0.9324, 0.1419], ["O", "2i", 0.2941, 0.8029, 0.9272], ["O", "2i", 0.3101, 0.9221, 0.6114], ["O", "2i", 0.3082, 0.3495, 0.1558], ["O", "2i", 0.3326, 0.4426, 0.3099], ["O", "2i", 0.3586, 0.8715, 0.7695], ["O", "2i", 0.3886, 0.6485, 0.4173], ["O", "2i", 0.4525, 0.7368, 0.2599]], "relaxed_in": "r²SCAN", "starting_structure": "a calculated one from the Materials Project"}, "ground_state": {"method": "r²SCAN", "program": "our DFT code", "energy_above_hull_meV_per_atom": 0, "magnetic_order": "none"}, "notes_on_the_results": {"notes": ["The highest energy at which Cs 5p holds most of the states is −5.00 eV, with no empty range between that and the next filled states.", "The rest of the states lies in shells that aren't named, such as most elements' outer s, or in no orbital, as between the atoms. At the conduction-band bottom it is so large that the named shells are a poor description. Most metals' empty p shells aren't projected on, so their neighbours' counts and shares take in part of that weight."]}, "run_times": {"this_property": ["Our DFT code, r²SCAN single point with density of states (40 atoms, 60 k-points, 336-point k-mesh for the density of states): 2.2 min on 16 vCPUs (AMD EPYC)."]}}